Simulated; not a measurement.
{"formula": "MnHf(AsO4)2", "space_group": "I-4m2", "property": "dielectric response", "method": {"name": "r²SCAN+U (U = 1.7 eV on Mn) finite displacements for the vibrations and the Born charges, by forces and Berry phases, and HSE06 perturbation theory for the electronic permittivity, at 0 K, in its magnetic order and averaged over that order's domains", "program": "dft", "known_error": "In our tests of this method on magnetic insulators in which HSE06 gave a value, most of them with a U, the electronic permittivity was typically 5% from the measured one (12 crystals, whose mean errors reached 10%), and the static one typically 7% (15, many measured at room temperature, whose mean errors reached 21%)."}, "notes": ["The indices and the reflectance, at normal incidence, hold well below the gap and above the vibrations, and the polarisability is by Clausius and Mossotti's relation. A single permittivity is a mean over directions, and the single index and the reflectance follow from the mean electronic permittivity. The principal indices are listed lowest first, and the birefringence is their spread.", "Tensors have x along a and y in the plane of a and b, and a Born tensor is that of the atom at its site's listed position, with a row for each direction of the field. An element's sites are numbered in the structure's order.", "The listed frequencies are harmonic, at Γ and transverse, with each degenerate set given once. Stability away from Γ wasn't calculated.", "The static permittivity is for a cell that keeps its shape, so it leaves out any part from a piezoelectric strain.", "The values leave out spin–orbit coupling.", "The remaining notes are on the crystal's structure and ground state.", "In our tests on oxides of divalent Mn or Ni, the gap in r²SCAN with a U was mostly too narrow, by up to 1.8 eV.", "r²SCAN+U can choose the wrong magnetic order, or give one to a crystal that really has none."], "caution": "Some of these results are doubtful; see the notes after them.", "structure": {"cell": {"a": 6.764, "c": 6.135}, "sites": [["Mn", "2a", 0, 0, 0], ["Hf", "2c", 0, 0.5, 0.25], ["As", "2b", 0, 0, 0.5], ["As", "2d", 0, 0.5, 0.75], ["O", "8i", 0.192, 0, 0.6741], ["O", "8i", 0.3174, 0, 0.0615]], "relaxed_in": "r²SCAN+U (U = 1.7 eV on Mn)", "starting_structure": "a calculated one from the Alexandria database"}, "values": {"static_permittivity": 11.6, "electronic_permittivity": 3.59, "ionic_permittivity": 8.03, "refractive_index": 1.89, "principal_refractive_indices": [1.849, 1.849, 1.982], "birefringence": 0.133, "reflectance_below_the_gap": 0.095, "electronic_polarisability_Å3_per_formula_unit": 15.5, "static_permittivity_tensor": [[10.7, 0, 0], [0, 10.7, 0], [0, 0, 13.4]], "electronic_permittivity_tensor": [[3.42, 0, 0], [0, 3.42, 0], [0, 0, 3.93]], "born_charges_e": [{"site": "Mn", "mean": 2.67, "tensor": [[2.71, 0, 0], [0, 2.71, 0], [0, 0, 2.61]]}, {"site": "Hf", "mean": 5.37, "tensor": [[5.22, 0, 0], [0, 5.22, 0], [0, 0, 5.69]]}, {"site": "As1", "mean": 4.1, "tensor": [[4.06, 0, 0], [0, 4.06, 0], [0, 0, 4.18]]}, {"site": "As2", "mean": 3.42, "tensor": [[2.84, 0, 0], [0, 2.84, 0], [0, 0, 4.56]]}, {"site": "O1", "mean": -2.08, "tensor": [[-3.24, 0, -0.81], [0, -1.13, 0], [-0.74, 0, -1.88]]}, {"site": "O2", "mean": -1.81, "tensor": [[-1.99, 0, -0.26], [0, -1.04, 0], [-0.05, 0, -2.38]]}], "infrared_active_frequencies_cm-1": [136, 150, 151, 200, 226, 250, 268, 315, 330, 436, 438, 515, 783, 829, 851, 883], "permittivity_that_each_adds": [0.0, 0.01, 0.07, 3.12, 2.48, 0.19, 0.03, 0.61, 0.16, 0.34, 0.02, 0.08, 0.63, 0.07, 0.23, 0.0], "other_optical_frequencies_cm-1": [92, 220, 225, 358, 372, 511, 847, 927], "highest_polar_longitudinal_frequency_cm-1": 941}, "ground_state": {"method": "r²SCAN+U", "program": "dft", "energy_above_hull_meV_per_atom": 6, "magnetic_order": "antiferromagnetic"}, "notes_on_the_results": {"notes": ["Those differ slightly, which adds to the error of any difference between the runs, and can by itself fail a check.", "Perturbation theory here doesn't take r²SCAN with spin, so the electronic permittivity is HSE06's, on the same structure. The field's k-mesh was a little too coarse. So HSE06's response is corrected by half of the change that PBEsol+U shows from that mesh to a converged one, since HSE06's electronic permittivity changed by about that share in our tests. Uncorrected, the mean electronic permittivity is 3.57.", "Of the 8.03 that the ions add to the mean permittivity, 3.12 comes from the vibration at 200 cm⁻¹ (kinetic energy 28% O, 28% Mn, 26% Hf and 18% As) and 2.48 from that at 226 cm⁻¹ (39% O, 27% Mn and 25% Hf). The polar vibrations' mean frequency, weighted by what each adds and taken over inverse squares, is 237 cm⁻¹.", "The lowest optical vibration's kinetic energy is 100% O, and the highest one's 100% O.", "For comparison, the crystal was relaxed again and calculated wholly in PBEsol, with a U of 3.9 eV on Mn. Its volume there is 0.2% larger. Its gap on the k-mesh is then 2.72 eV. That gives a mean electronic permittivity of 4.10 and a static one of 12.4, with the lowest vibration at 83 cm⁻¹. That relaxation, and any run in PBEsol with phonons or Berry phases, count in this record's times, but not in its values."]}, "run_times": {"this_property": ["r²SCAN+U finite-difference Γ-point phonons with their ground state (24 atoms, 32 k-points, spin-polarised): 8.4 min on 16 vCPUs (Intel Xeon).", "r²SCAN+U single point with Berry-phase polarisation (24 atoms, 48 k-points, spin-polarised): 1.7 min on 4 vCPUs (Intel Xeon).", "r²SCAN+U single point with Berry-phase polarisation, 20 runs (24 atoms, 48 k-points, spin-polarised): 13 to 53 s each on 16 vCPUs, summing to 11 min.", "HSE06 single point (24 atoms, 16 k-points, spin-polarised): 50 s on 16 vCPUs (Intel Xeon).", "HSE06 DFPT permittivity and Born charges with their ground state (24 atoms, 16 k-points, spin-polarised): 34 min on 32 vCPUs (Intel Xeon).", "PBEsol+U single point (24 atoms, 32 k-points, spin-polarised): 25 s on 4 vCPUs (AMD EPYC).", "PBEsol+U single point, 2 runs (24 atoms, 144 k-points, spin-polarised): 13 to 20 s each on 16 vCPUs (AMD EPYC).", "PBEsol+U single point with band energies, 4 runs (24 atoms, 144 k-points, spin-polarised): from 21 s (bands at 15 k-points) to 97 s (bands at 57 k-points) on 16 vCPUs, summing to 3.3 min.", "PBEsol+U DFPT permittivity and Born charges with their ground state (24 atoms, 16 k-points, spin-polarised): 3.5 min on 16 vCPUs (Intel Xeon).", "PBEsol+U DFPT permittivity and Born charges with their ground state (24 atoms, 48 k-points, further k-points of its own for the field's response, spin-polarised): 83 s on 16 vCPUs (Intel Xeon).", "PBEsol+U relaxation (24 atoms, 32 k-points, spin-polarised, 6 steps): 20 s on 16 vCPUs (AMD EPYC).", "PBEsol+U DFPT Γ-point phonons, permittivity and Born charges with their ground state (24 atoms, 48 k-points, further k-points of its own for the field's response, spin-polarised): 4.2 min on 16 vCPUs (Intel Xeon).", "Together these used 27 vCPU-hours."]}}